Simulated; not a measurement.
{"formula": "MgNiRh4Ga2", "space_group": "P4/mmm", "property": "orbital make-up of the electronic states", "method": {"name": "r²SCAN, with Löwdin's projections of the states", "program": "our DFT code", "known_error": "In our tests on 61 crystals, our DFT code and VASP agreed within 0.05 eV on a centre and 1 point on a share nine times in ten, but another choice of orbitals often changes a share by 10 to 60% of itself, and typically moves a centre by 0.1 eV, or by 0.3 for an early metal's d and 0.7 for a metal's p."}, "notes": ["Our DFT code projects the states on free atoms' orbitals, made orthogonal by Löwdin's method, and our own script averages over energy, so counts and shares are approximate.", "A shell's centre is the mean energy of the middle 80% of its filled states, over all its element's atoms, and its marks are the means around their 10% and 90% points. Its count includes its share of the bonds, so a formally empty shell has one too.", "Energies are from the Fermi level, and states are counted down to −12 eV, or −17 for Ga 4s and Ga 4p. A shell may have gaps between its marks, so its centre is a mean and needn't be a level. Weight in a distant band can pull a mark far out, and the centre too.", "Densities of states are of both spins, and are converged to about 5%, except beside narrow peaks and in dips. Those at the Fermi level are averaged over about 0.1 eV, so beside a steep edge they take in its tail.", "The rest of the states lies in shells that aren't named, such as most elements' outer s, or in no orbital, as between the atoms. Most metals' empty p shells aren't projected on, so their neighbours' counts and shares take in part of that weight.", "The remaining notes are on the crystal's structure and ground state.", "r²SCAN can give a metal moments that are too large, or that the real one lacks, and can choose the wrong order."], "structure": {"cell": {"a": 4.233, "c": 5.991}, "sites": [["Mg", "1a", 0, 0, 0], ["Ni", "1d", 0.5, 0.5, 0.5], ["Rh", "4i", 0, 0.5, 0.2589], ["Ga", "1b", 0, 0, 0.5], ["Ga", "1c", 0.5, 0.5, 0]], "relaxed_in": "r²SCAN", "starting_structure": "a calculated one from the Open Quantum Materials Database"}, "values": {"filled_shells": {"Ni 3d": {"electrons_per_atom": 8.6, "centre_eV": -2.48, "lower_mark_eV": -4.3, "upper_mark_eV": -0.9}, "Rh 4d": {"electrons_per_atom": 8.5, "centre_eV": -2.6, "lower_mark_eV": -4.7, "upper_mark_eV": -1.0}, "Ga 4s": {"electrons_per_atom": 1.2, "centre_eV": -7.31, "lower_mark_eV": -8.8, "upper_mark_eV": -2.5}, "Ga 4p": {"electrons_per_atom": 2.3, "centre_eV": -3.85, "lower_mark_eV": -5.9, "upper_mark_eV": -1.1}}, "states_at_the_fermi_level_per_eV_per_atom": 0.27, "mean_states_per_eV_per_atom_in_ranges_from_the_fermi_level": {"−1.5 to 0 eV": 0.96, "−0.3 to 0 eV": 0.27, "0 to 0.3 eV": 0.51, "0 to 1.5 eV": 0.41}, "shares_at_the_fermi_level_percent": {"Rh 4d": 56, "Ni 3d": 25, "Ga 4p": 10, "Ga 4s": 3, "the rest": 7}, "states_at_the_fermi_level_per_eV_per_atom_of_its_element": {"Ni 3d": 0.54, "Rh 4d": 0.31, "Ga 4s": 0.028, "Ga 4p": 0.11}}, "ground_state": {"method": "r²SCAN", "program": "our DFT code", "energy_above_hull_meV_per_atom": 6, "magnetic_order": "ferromagnetic"}, "notes_on_the_results": {"notes": ["Within 1.5 eV of the Fermi level the density of states, per eV and atom and averaged over about 0.1 eV, is highest (1.80) at the lower end of that range. Within 1.5 eV of the Fermi level it is lowest (0.19) at +0.70 eV."]}, "run_times": {"this_property": ["Our DFT code, r²SCAN single point with density of states (8 atoms, 486 k-points, 2,816-point k-mesh for the density of states, spin-polarised): 26 s on 16 vCPUs (AMD EPYC)."]}}